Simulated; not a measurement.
{"formula": "K3NaOsO6", "space_group": "R-3c", "property": "Mössbauer parameters", "of": {"nucleus": "189Os"}, "method": {"name": "r²SCAN", "program": "dft", "known_error": "These runs use's own PAW data, which differ from the ground state's."}, "notes": ["The parameters are for atoms at rest. Velocities are for the γ ray of 36.2 keV. The coupling is eQVzz, for the ground level's tabulated quadrupole moment Q of +860 mb (Stone, IAEA, INDC(NDS)-0833, 2021).", "The isomer shift is against a source of ¹⁸⁹Ir, from the density at the nucleus by a straight line that is fitted to the measured shifts of 5 sites. So few sites, none of them in an alloy, make the known error itself unsure, and three of them are complex ions, which we calculated in salts of our own choice. We haven't compared this nucleus's calculated couplings with measured ones.", "Spin–orbit coupling is left out, which can move the gradients at and beside Os. In our tests it moved some heavy elements' by next to nothing, and Bi's in Bi₂Se₃ by over half.", "The remaining notes are on the crystal's structure and ground state.", "The gap in r²SCAN is typically 20 to 30% too narrow, by our tests."], "values": {"sites": {"Os": {"isomer_shift_mm_per_s": -2.82, "quadrupole_coupling_mm_per_s": -1.82, "Vzz_1e21_V_per_m2": -2.56, "asymmetry": 0, "Vzz_axis": "along c"}}}, "structure": {"cell": {"a": 10.171, "c": 11.664}, "sites": [["K", "18e", 0.353, 0, 0.25], ["Na", "6a", 0, 0, 0.25], ["Os", "6b", 0, 0, 0], ["O", "36f", 0.016, 0.1554, 0.407]], "relaxed_in": "r²SCAN", "starting_structure": "a guess, made by putting other elements into another crystal's structure, and relaxing or resizing it with learned potentials"}, "ground_state": {"method": "r²SCAN", "program": "dft", "energy_above_hull_meV_per_atom": 0, "magnetic_order": "none"}, "notes_on_the_results": {"notes": ["By Löwdin's projections in the DFT code, Os's d orbitals hold 5.40 electrons, and dxy + dx²−y² − (dxz + dyz)/2 − dz² is 0.00, with z along the axis of Vzz. These counts move charge from anions to cations, so they compare only between sites with like neighbours, and to about 0.03 electron. A positive imbalance makes Vzz more positive, but uneven p orbitals, which aren't counted, often outweigh it."]}, "run_times": {"this_property": ["r²SCAN single point with electric field gradients (22 atoms, 128 k-points): 24 s on 4 vCPUs (Intel Xeon).", "r²SCAN single point (22 atoms, 128 k-points): 33 s on 4 vCPUs (Intel Xeon).", "Together these used 3.8 vCPU-minutes."]}}